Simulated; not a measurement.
{"formula": "Rb3UNp2S6", "space_group": "C2/m", "property": "Mössbauer parameters", "of": {"nucleus": "237Np"}, "method": {"name": "r²SCAN+rVV10", "program": "dft", "known_error": "In our tests its isomer shifts missed 6 measured ones by 6 mm/s on average, of a range of 92."}, "notes": ["The parameters are for atoms at rest. They are calculated with harder PAW data than usual. Velocities are for the γ ray of 59.54 keV. The coupling is eQVzz, for the ground level's tabulated quadrupole moment Q of +3886 mb (Stone, IAEA, INDC(NDS)-0833, 2021).", "The isomer shift is against NpAl₂, from the density at the nucleus by a straight line that is fitted to the measured shifts of 6 sites. So few sites, of which only one is in a metal, make the known error itself unsure. The one of Np(VI) was missed by 16 mm/s when it was left out of the fit. We haven't compared this nucleus's calculated couplings with measured ones.", "Spin–orbit coupling is left out, which can move the gradients at and beside U and Np. In our tests it moved some heavy elements' by next to nothing, and Bi's in Bi₂Se₃ by over half.", "The gradients are those of the magnetic state, whose order, uneven filling of the orbitals or slight distortion can give a site a gradient or an asymmetry that the structure's symmetry forbids.", "The remaining notes are on the crystal's structure and ground state.", "A partly filled 5f shell has several states in r²SCAN, and a calculation can end in one that is up to 0.1 eV per atom above the lowest, with another gap and another ranking of the magnetic orders.", "The ground state's moments on uranium and neptunium are the spins alone, without the orbital moments that spin–orbit coupling brings. The real moments on uranium and neptunium, and their order, may be quite different, or they may vanish.", "r²SCAN puts the filled 5f levels of uranium and neptunium too high and the empty ones too low, so the real gap may be much wider than r²SCAN's.", "With spin–orbit coupling a gap in r²SCAN+rVV10 is usually too narrow, so it needn't be nearer the real one than the gap without.", "r²SCAN+rVV10 can choose the wrong magnetic order, or give one to a crystal that really has none."], "caution": "The crystal's structure or ground state is in some doubt; see the notes after the results.", "structure": {"cell": {"a": 7.199, "b": 12.478, "c": 8, "beta": 107.46}, "sites": [["Rb", "2a", 0, 0, 0], ["Rb", "4g", 0, 0.3326, 0], ["U", "2d", 0, 0.5, 0.5], ["Np", "4h", 0, 0.1665, 0.5], ["S", "4i", 0.2339, 0, 0.6981], ["S", "8j", 0.232, 0.3338, 0.698]], "relaxed_in": "r²SCAN+rVV10", "starting_structure": "a calculated one from the Alexandria database"}, "values": {"sites": {"Np": {"isomer_shift_mm_per_s": 23, "quadrupole_coupling_mm_per_s": null}}}, "ground_state": {"method": "r²SCAN+rVV10", "program": "dft", "energy_above_hull_meV_per_atom": 0, "magnetic_order": "ferromagnetic", "kind_of_order_is_decided_in_this_method": false}, "notes_on_the_results": {"notes": ["At Np the calculation gives a quadrupole coupling eQVzz of +27.02 mm/s, from Vzz = +13.8 and η = 0.10 to 0.13, with Vzz in 10²¹ V/m².", "No quadrupole coupling is given as a value, since the f shell may be partly filled, and this calculation can't be relied on for which of its orbitals are filled.", "No hyperfine field is given, since at Np it usually comes mostly from the 5f electrons' orbital moment, which needs spin–orbit coupling.", "The remaining notes are on the crystal's structure and ground state.", "A distortion to a lower symmetry shifts atoms by up to 0.01 Å, which is averaged out in the structure that is given."]}, "run_times": {"this_property": ["r²SCAN+rVV10 single point with electric field gradients, with its SCF unconverged, 2 runs (24 atoms, 75 k-points, spin-polarised, 800 eV cutoff): 32 to 71 min each on 32 vCPUs (Intel Xeon).", "r²SCAN+rVV10 single point with electric field gradients (24 atoms, 75 k-points, spin-polarised, 800 eV cutoff): 78 min on 32 vCPUs (Intel Xeon).", "Together these used 97 vCPU-hours."]}}